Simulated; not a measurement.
{"formula": "LiHo3Ge2O8F2", "space_group": "C2/c", "property": "point defect", "of": {"defect": "Zr on Ho's site", "site": ["Ho", "8f", 0.1212, 0.2939, 0.1496]}, "method": {"name": "r²SCAN supercell at one k-point, searched from several starting structures in PBEsol, corrected for its size, and set against HSE06's band edges", "program": "VASP 6.6.1, with our DFT code for the band edges and the permittivity, and pydefect 0.10.1 for the correction"}, "notes": ["Charges from +1 to −1 were calculated, in a supercell of 96 atoms whose images lie 11.6 Å apart. There, at one mean-value k-point, away from Γ, VASP relaxed twelve defect structures with PBEsol, and then, with r²SCAN, the best at each charge that the defect held. A relaxation stops, often at its first step in the second functional, once it is predicted to gain under 4 meV more in the first or 8 meV in the second, and that gain is counted. One that runs out of steps may have up to 50 meV left. The size correction (after Kumagai and Oba) uses a static permittivity of 11.4 to 16.5 by axis. Of two sites it is on the one that is lowest at a charge of +1, by 0.09 eV in PBEsol. Its other charges were started only there, and on another site its levels may differ.", "Aligned by the mean electrostatic potential, HSE06's valence-band top lies 0.78 eV below r²SCAN's, and its conduction-band bottom 0.32 eV above r²SCAN's, whose gap is 5.08 eV with the supercell's settings. The 4f electrons of Ho are held in the core, so any band edge, level or trapping that they would bring is left out. Unless it is said below, a deep level stays put while those edges move, so its depth changes by that edge's shift.", "Where Zr has a partly filled d or f shell, its levels are less sure, since r²SCAN misplaces such a shell.", "Each charge's spin was chosen at a k-point that splits degenerate levels, and in PBEsol unless another came close there, so a higher one may be the true one. Only the nearest neighbours are listed, so longer bonds may be left out. HSE06 often makes so wide a gap too narrow, by a few tenths of an eV or, in the widest, by over 2 eV, so levels may lie further from one edge or both than is given, and one just inside the true gap may be missed. The edges' error also passes into the formation energies of charged states, and of those with a shallow or localised carrier.", "The remaining notes are on the crystal's structure and ground state.", "Ho is calculated as trivalent, with its 4f electrons held in the core, so their moment and levels are left out. Its PAW file is pslibrary's, regenerated with an added f projector that was set by agreement with VASP.", "The gap in r²SCAN is usually too narrow, but the 4f levels that are left out, above all Pr's and Tb's, can really lie inside a wide gap, and make the real one narrower still."], "caution": "Some of these results are doubtful; see the notes after them.", "values": {"host_band_gap_eV": 6.18, "stable_charges": null, "transition_levels": [{"charges": "+1/0", "above_valence_band_eV": null, "below_conduction_band_eV": null}], "formation_energy_with_fermi_level_at_valence_band_top_eV": {"+1": -2.9, "0": null}, "formation_energy_with_fermi_level_in_mid_gap_eV": 0.19, "growth_for_these_energies": {"favours_the_defect": "most", "chemical_potentials_from_elements_at_0_K_eV": {"Zr": -5.41, "Ho": -5.72}, "in_equilibrium_with": ["the phases into which the crystal would decompose, in its place", "elemental Ge", "solid HoOF from the Materials Project", "solid Ho₂Ge₂O₇ from the Materials Project", "solid ZrO₂ from the Materials Project", "solid Ho₃O₂F₅ (structure by analogy)"]}, "unpaired_electrons_outside_4f_shells": {"+1": 0, "0": 1}}, "structure": {"cell": {"a": 17.533, "b": 5.04, "c": 11.574, "beta": 130.71}, "sites": [["Li", "4c", 0.25, 0.25, 0], ["Ho", "4e", 0, 0.7104, 0.25], ["Ho", "8f", 0.1212, 0.2939, 0.1496], ["Ge", "8f", 0.1455, 0.2645, 0.4901], ["O", "8f", 0.0329, 0.4229, 0.4283], ["O", "8f", 0.1321, 0.0796, 0.9756], ["O", "8f", 0.1556, 0.4313, 0.3665], ["O", "8f", 0.2285, 0.4055, 0.6712], ["F", "8f", 0.0701, 0.0929, 0.6676]], "relaxed_in": "r²SCAN", "starting_structure": "a measured one from the Crystallography Open Database"}, "ground_state": {"method": "r²SCAN", "program": "our DFT code", "energy_above_hull_meV_per_atom": 7, "magnetic_order_without_4f_moments": "none"}, "notes_on_the_results": {"notes": ["At a charge of +1, it has 1 F at 2.12 Å and 6 O at 2.14 to 2.26 Å, where Ho had 1 F at 2.21 Å and 6 O at 2.26 to 2.41 Å. At a charge of −1, it has 6 O at 1.93 to 2.42 Å and 1 F at 2.17 Å, where Ho had 1 F at 2.21 Å and 6 O at 2.26 to 2.41 Å, and one O atom has moved 0.7 Å off its site.", "These energies put the crystal 7 meV per atom above its competing phases of other formulas, which is within the functional's error, so it is taken as level with them, which narrows the chemical potentials' range or fixes them.", "The following capture's numbers are only for information, and aren't settled, since the energy of one of its two charges isn't. At a charge of 0 the defect can capture a hole from the valence-band top, which frees 4.87 eV. The atoms then move, by 3.0 amu^½ Å in mass-weighted distance, and give 1.96 eV to phonons, so the emission peaks at 2.91 eV. Of that relaxation, 0.39 eV is the correction for the cell's size, mostly for the ions' polarisation beyond it. The motion and its forces are only those within the cell. By the forces that set off that motion, the phonons' mean energy is 63 meV, and so the Huang–Rhys factor is 31. That makes the band 0.83 eV wide at half its height in the cold, and 0.90 eV at 300 K. The two states' parabolas cross 1.1 eV up, which is the classical barrier to capture without light. Any error in HSE06's gap passes into these energies. This capture is at the level (+1/0), 4.87 eV above the valence-band top and 1.31 eV below the conduction-band bottom. That isn't among the levels above, since the state at a charge of 0 misses being stable by 0.12 eV where it comes nearest. In that state the electron traps itself. 33% of its orbital is on one Ge, with 48% in all on four O nearby. The Ge's 4 bonds to O, of 1.75 to 1.83 Å, lengthen by between 0.07 and 0.15 Å. The Ge moves 0.20 Å relative to those neighbours.", "The charge 0 misses being stable by 0.12 eV. But its electron is taken to move with the conduction-band bottom from r²SCAN to HSE06, which adds 0.32 eV, while those at −1 aren't, in much the same structure. So it may be stable, and its energy and levels aren't settled. Whether a charge more negative than 0 is stable isn't known, since that turns on an energy that this method can't give.", "These numbers aren't settled, and are only for information. The charges that came out stable are +1 and −1. With the Fermi level at the valence-band top, the formation energy came out at 1.97 eV at a charge of 0 and 6.60 eV at −1. A localised carrier's energy is from an orbital of the distorted cell without it, and moves with its band edge from r²SCAN to HSE06. Counted from the valence-band top, the runs put the level (+1/−1) at 4.75 eV.", "F₂ and O₂ are taken as no richer than at 1000 K and 1 bar, and all else is at 0 K. With the Fermi level less than 2.90 eV above the valence-band top its energy is below zero, so it would form until it had pushed the Fermi level back."], "on_the_method": {"known_error": "Twenty donors' levels were 0.15 eV from measured ones on average, but the seven deeper than 0.1 eV were 0.4 off and the worst 1.4; formation energies were 0.5 eV off for Schottky and Frenkel pairs, nearly all in halides, and a like calculation of neutral oxygen vacancies was 0.8 eV off."}}, "run_times": {"this_property": ["Our DFT code, r²SCAN single point (32 atoms, 24 k-points): 35 s on 4 vCPUs (Intel Xeon).", "Our DFT code, HSE06 single point (32 atoms, 24 k-points): 2.0 min on 16 vCPUs (AMD EPYC).", "Our DFT code, r²SCAN single point with band energies (32 atoms, 72 k-points, bands at 4 k-points): 17 s on 16 vCPUs (Intel Xeon).", "Our DFT code, r²SCAN DFPT Γ-point phonons, permittivity and Born charges with their ground state (32 atoms, 24 k-points, 24-point k-mesh for the field's response in a reduced basis): 26 min on 16 vCPUs (Intel Xeon).", "pydefect, finite-size charge corrections, 19 runs: 2 to 3 s each on 4 vCPUs (AMD EPYC), summing to 46 s.", "Its runs, timed or not, include those on the perfect crystal, and any on an element, but not those behind its hull of competing phases."]}}